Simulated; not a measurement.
{"formula": "P2S3", "space_group": "P2_1/c", "property": "electric field gradients and quadrupole couplings", "method": {"name": "r²SCAN+rVV10", "program": "dft", "known_error": "In our tests on 74 crystals, 83 quadrupole couplings of various elements lay typically 10% from the measured ones, and within 25% four times in five, though small ones can be far off."}, "notes": ["The gradients are for atoms at rest. Vzz is the tensor's principal value of largest size. A coupling is the size of eQVzz/h, for the isotope's tabulated quadrupole moment Q (Stone, IAEA, INDC(NDS)-0833, 2021). A site's number counts its element's sites in the structure's order.", "The remaining notes are on the crystal's structure and ground state.", "A crystal with this formula and space group has been made, but this one began from another, predicted structure, and needn't have the same arrangement of atoms.", "The gap in r²SCAN+rVV10 is typically 20 to 30% too narrow, by our tests."], "values": {"sites": {"P1": {"Vzz_1e21_V_per_m2": -11.0, "asymmetry": 0.03}, "P2": {"Vzz_1e21_V_per_m2": -11.0, "asymmetry": 0.08}, "S1": {"Vzz_1e21_V_per_m2": -18.6, "asymmetry": 0.75, "Vzz_axis": "at 88° to its shortest bond (to P)", "isotope": "33S", "quadrupole_coupling_size_MHz": 31.2, "highest_NQR_line_MHz": 17.0}, "S2": {"Vzz_1e21_V_per_m2": -18.7, "asymmetry": 0.69, "Vzz_axis": "at 88° to its shortest bond (to P)", "isotope": "33S", "quadrupole_coupling_size_MHz": 31.4, "highest_NQR_line_MHz": 16.9}, "S3": {"Vzz_1e21_V_per_m2": -18.4, "asymmetry": 0.56, "Vzz_axis": "at 88° to its shortest bond (to P)", "isotope": "33S", "quadrupole_coupling_size_MHz": 30.9, "highest_NQR_line_MHz": 16.3}}}, "structure": {"cell": {"a": 4.373, "b": 9.608, "c": 11.587, "beta": 111.59}, "sites": [["P", "4e", 0.1093, 0.1834, 0.4851], ["P", "4e", 0.3926, 0.1978, 0.7704], ["S", "4e", 0.1519, 0.6313, 0.597], ["S", "4e", 0.2947, 0.1126, 0.3492], ["S", "4e", 0.5112, 0.2096, 0.1237]], "relaxed_in": "r²SCAN+rVV10", "starting_structure": "a calculated one from the Alexandria database"}, "ground_state": {"method": "r²SCAN+rVV10", "program": "dft", "energy_above_hull_meV_per_atom": 26, "magnetic_order": "none"}, "notes_on_the_results": {"notes": ["By Löwdin's projections, S1's p orbital along the axis of Vzz holds 1.79 electrons, and the two across it 1.27 each on average; S2's p orbital along the axis of Vzz holds 1.80 electrons, and the two across it 1.28 each on average; S3's p orbital along the axis of Vzz holds 1.79 electrons, and the two across it 1.27 each on average. These counts move charge from anions to cations, so they compare only between sites with like neighbours, and to about 0.03 electron. In our tests such counts followed large changes of a gradient, but not always those of about 10%.", "The remaining notes are on the crystal's structure and ground state.", "Another structure of this formula, one from the Materials Project in space group P2_1/c too, made of separate P₄S₆ molecules, lies 16 meV per atom below the crystal."]}, "run_times": {"this_property": ["r²SCAN+rVV10 single point with electric field gradients (20 atoms, 84 k-points): 10 s on 16 vCPUs (AMD EPYC).", "r²SCAN+rVV10 single point (20 atoms, 84 k-points): 12 s on 16 vCPUs (AMD EPYC).", "Together these used 5.9 vCPU-minutes."]}}